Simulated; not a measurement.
{"formula": "NH4NaNi3(P2O7)2·2H2O", "space_group": "C2/c", "property": "effective masses", "method": {"name": "r²SCAN+U without spin–orbit coupling or phonons, as the bare bands' conductivity masses, averaged over each edge's carriers at 300 K", "program": "The DFT code and BoltzTraP2 26.3.1"}, "notes": ["A carrier's mass is the harmonic mean over directions.", "The distance to the next band is the least at one k-point, among the states within 0.1 eV of the edge.", "The moments are held in their order, which a real crystal may have lost at 300 K. Another order, even of nearly the same energy, can halve or double a heavy mass.", "Values are capped at 50 mₑ. A heavier mass is only rough, and the interpolation's noise can make it far too light.", "These masses can depend strongly on the U, and with the same U two codes differed by a quarter in one of our tests. Real carriers in such a crystal may hop as small polarons, which are left out.", "Coordinates of k are in the reciprocal axes of the conventional cell.", "The remaining notes are on the crystal's structure and ground state.", "In our tests on oxides of divalent Mn or Ni, the gap in r²SCAN with a U was mostly too narrow, by up to 1.8 eV.", "r²SCAN+U can choose the wrong magnetic order, or give one to a crystal that really has none."], "caution": "Some of these results are doubtful; see the notes after them.", "values": {"electron_mass_mₑ": "over 50", "electron_masses_by_direction_mₑ": {"along b": "over 50", "at 5° from the normal to the ab plane": "over 50", "at 5° from a": "over 50"}, "electron_density_of_states_mass_mₑ": 31, "effective_density_of_conduction_states_at_300_K_per_cm3": 4.3e+21, "conduction_bottom_at": "zone-boundary point k = (1, 0, −0.5)", "distance_to_the_next_conduction_band_of_its_spin_eV": 0.0, "hole_mass_mₑ": 27, "hole_masses_by_direction_mₑ": {"along b": 16, "along c": 23, "normal to the bc plane": "over 50"}, "hole_density_of_states_mass_mₑ": 14, "effective_density_of_valence_states_at_300_K_per_cm3": 1.3e+21, "valence_top_at": "zone-boundary point k = (0.5, 0.5, −0.5)", "distance_to_the_next_valence_band_of_its_spin_eV": 0.06}, "structure": {"cell": {"a": 19.021, "b": 7.99, "c": 9.135, "beta": 108.12}, "sites": [["Na", "4e", 0, 0.5397, 0.25], ["Ni", "4c", 0.25, 0.25, 0], ["Ni", "8f", 0.1849, 0.3882, 0.4338], ["P", "8f", 0.1007, 0.3155, 0.0888], ["P", "8f", 0.1995, 0.047, 0.2429], ["O", "8f", 0.0253, 0.304, 0.9685], ["O", "8f", 0.1004, 0.4107, 0.232], ["O", "8f", 0.1147, 0.2553, 0.5185], ["O", "8f", 0.1194, 0.1215, 0.1421], ["O", "8f", 0.1608, 0.3761, 0.0223], ["O", "8f", 0.1827, 0.1221, 0.7979], ["O", "8f", 0.2301, 0.1734, 0.3714], ["O", "8f", 0.2447, 0.0438, 0.1314], ["N", "4e", 0, 0.957, 0.25], ["H", "8f", 0.015, 0.1204, 0.8462], ["H", "8f", 0.044, 0.0293, 0.2473], ["H", "8f", 0.0645, 0.2888, 0.5137], ["H", "8f", 0.1401, 0.225, 0.6268]], "relaxed_in": "r²SCAN+U (U = 2.4 eV on Ni)", "starting_structure": "a measured one from the Crystallography Open Database"}, "ground_state": {"method": "r²SCAN+U", "program": "dft", "energy_above_hull_meV_per_atom": 0, "magnetic_order": "antiferromagnetic", "kind_of_order_is_decided_in_this_method": false}, "notes_on_the_results": {"notes": ["The conduction band comes within 0.02 eV of its bottom at the zone-boundary point k = (0.5, 0.5, −0.5) too.", "Electrons, whose edge lies at the zone-boundary point k = (1, 0, −0.5): 220 mₑ along b, 580 at 5° from the normal to the ab plane and 780 at 5° from a, with a harmonic mean of 390. Their band comes within 0.02 eV of that edge at the zone-boundary point k = (0.5, 0.5, −0.5), where the gap counts as direct. Their density-of-states mass, with all bands and valleys, is 30.9 mₑ. At the edge's own wavevector, the next band of its spin lies 0.01 eV higher. Among the states within 0.1 eV of the edge, that vertical distance falls to zero.", "Holes, whose edge lies at the zone-boundary point k = (0.5, 0.5, −0.5): 15.7 mₑ along b, 23.2 along c and 190 normal to the bc plane, with a harmonic mean of 26.7. Their density-of-states mass, with all bands and valleys, is 14.2 mₑ. At the edge's own wavevector, the next band of its spin lies 0.19 eV lower. Among the states within 0.1 eV of the edge, that vertical distance falls to about 0.06 eV.", "The remaining notes are on the crystal's structure and ground state.", "The magnetic order is undecided, since the lowest states are too close to rank with confidence.", "The gap depends on the order: in r²SCAN+U and on the same k-points, another state, with a net moment of 6.0 μB per formula unit, has a gap that is 0.06 eV narrower."], "on_the_method": {"known_error": "We have no test on magnets or on bands as narrow as its electrons' and holes', whose masses depend strongly on the functional and the U, and whose real carriers often hop as small polarons."}}, "run_times": {"this_property": ["r²SCAN+U single point with band energies, 7 runs (66 atoms, 60 k-points, spin-polarised): from 53 s (bands at 1 k-point) to 3.8 min (bands at 160 k-points) on 16 vCPUs (AMD EPYC), summing to 21 min.", "BoltzTraP2, band interpolation and Boltzmann transport (66 atoms, 28 bands, 183 irreducible k-points): 5 s on 4 vCPUs (AMD EPYC).", "Together these used 5.5 vCPU-hours."]}}